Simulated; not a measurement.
{"material": "amorphous Ga₂Mg₂O₅ on 4H-SiC", "family": "amorphous insulators on GaN and silicon carbide", "design": {"channel": "4H-SiC", "host": "Ga", "guest": "Mg", "share": 0.5, "nitrogen": 0}, "what": "one cell of amorphous Ga₂Mg₂O₅", "formula": "Ga28Mg28O70", "method": "Quenched from the melt with the learned potential PET-MAD, which also gave the vibrations, and relaxed with its cell in r²SCAN (our DFT code). The gap with vibrations is from one snapshot, so its difference from the gap at rest is noisy. A gap is at Γ. It passes over one filled level for every 20 anions, and up to as many empty ones that are spread over fewer than ten atoms. The optical permittivity is from r²SCAN in VASP.", "check_against_measurements": {"summary": "Barriers for holes were compared with 18 photoemission values from three groups, mostly of simple oxides on GaN. A change of insulator within one group's values was 0.63 eV off, against 1.03 eV for predicting no change, but among the metal oxides alone it was hardly better than predicting no change. Barriers for electrons failed the same check (1.6 eV off, no better than no change), and oxynitrides, the interface's own dipole and the other properties are unchecked.", "properties": {"barrier for holes": {"bar": "missed, with an error in a change of 0.63 eV, where 0.5 was allowed and predicting no change gives 1.03", "least_change_taken_as_resolved": "0.65 eV"}}, "failed": {"barrier for electrons": "an error in a change of 1.63 eV, against a bar of 0.50 and 1.60 for predicting no change"}}, "known_limit": "Against 12 measured cases on GaN and SiC, ten of this method's conduction edges were within about 0.8 eV, as often high as low. MgO's was about 3 eV too low, and that of an oxide of Al and Ti 1.5 eV too high. So a change in the barrier for electrons between insulators was no better than predicting none.", "caveats": ["By our own rule, a cell is partly crystallised if its cations' strongest Bragg peak is over half a perfect crystal's. Glassy ones have 0.15 to 0.4 of it, and some lie between.", "The hybrid's gaps of these glasses can miss those of real films by about 2 eV either way. Silica's is 9.9 eV against a measured 8.9 (Afanas'ev and Stesmans, 2000), and MgO's barriers on GaN are 2.3 eV for holes and 0.1 for electrons, against a measured 1.2 and 2.8 (Supardan and colleagues, 2019)."], "quench_ps": 14.1, "partly_crystallised": false, "density_g_cm3": 4.082, "optical_permittivity_zz": 3.15, "gap_ev": {"r2scan": 2.927, "hse06": 4.017, "dielectric_dependent_pbe0": 5.413, "dielectric_dependent_pbe0_with_vibrations": 5.12}, "cations": {"Ga": {"anions_around": 4.5, "median_bond_angstrom": 1.887}, "Mg": {"anions_around": 4.679, "median_bond_angstrom": 2.029}}, "largest_force_left_ev_angstrom": 0.017, "structure_from_learned_potential": {"lattice_angstrom": [[11.565, 0.0, 0.0], [0.0, 11.565, 0.0], [0.0, 0.0, 11.565]], "sites_fractional": [["Mg", 0.2597, 0.4045, 0.4557], ["O", 0.3886, 0.1082, 0.3767], ["Mg", 0.502, 0.6974, 0.0979], ["O", 0.3682, 0.6541, 0.1953], ["Ga", 0.0238, 0.0707, 0.797], ["Mg", 0.5848, 0.4282, 0.1399], ["Mg", 0.1601, 0.4755, 0.9283], ["Ga", 0.0151, 0.8105, 0.6926], ["Ga", 0.4571, 0.9831, 0.1513], ["O", 0.1363, 0.8, 0.5832], ["O", 0.1866, 0.0096, 0.4555], ["O", 0.8799, 0.0124, 0.8467], ["Mg", 0.3334, 0.9304, 0.3989], ["Ga", 0.6522, 0.8201, 0.3965], ["O", 0.0531, 0.9863, 0.6687], ["Ga", 0.3746, 0.2544, 0.6809], ["O", 0.2357, 0.8043, 0.0002], ["Mg", 0.6956, 0.5894, 0.9343], ["O", 0.3914, 0.1291, 0.1113], ["Ga", 0.0263, 0.267, 0.3725], ["O", 0.7465, 0.8152, 0.2627], ["O", 0.9915, 0.2216, 0.7526], ["O", 0.5891, 0.0522, 0.2248], ["Ga", 0.8484, 0.8413, 0.9316], ["O", 0.6549, 0.5985, 0.6557], ["O", 0.2744, 0.3188, 0.2248], ["Ga", 0.3937, 0.6564, 0.3614], ["O", 0.722, 0.937, 0.9769], ["O", 0.2851, 0.5617, 0.8476], ["O", 0.1782, 0.4728, 0.5936], ["O", 0.369, 0.9028, 0.5716], ["Ga", 0.295, 0.7636, 0.5999], ["Mg", 0.0091, 0.5248, 0.5323], ["O", 0.5628, 0.4567, 0.5234], ["O", 0.5446, 0.6932, 0.3889], ["O", 0.4667, 0.6933, 0.9275], ["Ga", 0.8814, 0.2507, 0.1156], ["Mg", 0.5192, 0.9537, 0.6169], ["O", 0.517, 0.3028, 0.2787], ["O", 0.7976, 0.1053, 0.1196], ["O", 0.8441, 0.5098, 0.9202], ["O", 0.0166, 0.6425, 0.4135], ["Ga", 0.938, 0.5229, 0.0477], ["O", 0.392, 0.2104, 0.8653], ["Mg", 0.7375, 0.6447, 0.228], ["Mg", 0.0191, 0.0053, 0.4865], ["O", 0.0233, 0.2285, 0.213], ["O", 0.5093, 0.1293, 0.6754], ["Mg", 0.2746, 0.9417, 0.8978], ["O", 0.2854, 0.7581, 0.4131], ["Mg", 0.729, 0.745, 0.6879], ["O", 0.5432, 0.8608, 0.0924], ["Ga", 0.0487, 0.5865, 0.2678], ["O", 0.733, 0.7377, 0.5046], ["Ga", 0.7719, 0.0909, 0.9568], ["Ga", 0.3828, 0.2071, 0.2505], ["Mg", 0.5819, 0.8526, 0.9094], ["O", 0.5841, 0.2893, 0.0443], ["O", 0.3439, 0.9123, 0.232], ["O", 0.4285, 0.4099, 0.7226], ["O", 0.921, 0.8299, 0.0719], ["O", 0.6227, 0.2158, 0.4756], ["O", 0.9562, 0.3725, 0.5955], ["Ga", 0.2672, 0.1507, 0.4819], ["Ga", 0.6469, 0.2039, 0.6319], ["O", 0.0576, 0.6011, 0.9808], ["O", 0.5971, 0.4726, 0.8669], ["Ga", 0.3151, 0.7206, 0.8814], ["Mg", 0.6538, 0.2033, 0.1727], ["O", 0.9933, 0.4232, 0.3668], ["O", 0.4154, 0.4528, 0.0721], ["O", 0.169, 0.2662, 0.4375], ["Mg", 0.0672, 0.7633, 0.0154], ["Mg", 0.4154, 0.2798, 0.0257], ["O", 0.9514, 0.1605, 0.4671], ["Ga", 0.6458, 0.5924, 0.4891], ["Ga", 0.2296, 0.2151, 0.8781], ["Ga", 0.1305, 0.3302, 0.1411], ["O", 0.1538, 0.4947, 0.1815], ["O", 0.9908, 0.7878, 0.851], ["O", 0.826, 0.2471, 0.9528], ["O", 0.2145, 0.3199, 0.9972], ["Mg", 0.8387, 0.4396, 0.3056], ["O", 0.683, 0.3305, 0.715], ["O", 0.2798, 0.1276, 0.641], ["Ga", 0.5885, 0.4617, 0.6974], ["Mg", 0.2586, 0.7835, 0.1726], ["O", 0.8994, 0.5733, 0.193], ["Ga", 0.5195, 0.3349, 0.4388], ["Mg", 0.1167, 0.7817, 0.4071], ["O", 0.7858, 0.1213, 0.6382], ["O", 0.7284, 0.5433, 0.3618], ["O", 0.3527, 0.502, 0.3579], ["Mg", 0.2193, 0.9697, 0.6277], ["O", 0.5856, 0.9441, 0.4611], ["O", 0.7707, 0.3309, 0.2007], ["O", 0.3724, 0.6313, 0.6141], ["O", 0.1598, 0.0727, 0.8849], ["O", 0.7411, 0.738, 0.8668], ["O", 0.0433, 0.4531, 0.8085], ["O", 0.9526, 0.6536, 0.6489], ["O", 0.969, 0.873, 0.3988], ["Ga", 0.0898, 0.3633, 0.6875], ["Ga", 0.7833, 0.9795, 0.7121], ["Ga", 0.3194, 0.4881, 0.1985], ["O", 0.0965, 0.7426, 0.2191], ["Mg", 0.5629, 0.0867, 0.3866], ["O", 0.2693, 0.822, 0.7684], ["O", 0.642, 0.9061, 0.7259], ["O", 0.6495, 0.1384, 0.8628], ["O", 0.2261, 0.3142, 0.7533], ["O", 0.3797, 0.2965, 0.5174], ["O", 0.6381, 0.5907, 0.1026], ["O", 0.8643, 0.8611, 0.6445], ["Ga", 0.9078, 0.2226, 0.607], ["Ga", 0.3064, 0.5123, 0.689], ["O", 0.4429, 0.9609, 0.8876], ["Mg", 0.9326, 0.8304, 0.2392], ["Ga", 0.5028, 0.0941, 0.8385], ["Mg", 0.6648, 0.3114, 0.8955], ["Mg", 0.96, 0.6055, 0.8172], ["Mg", 0.8986, 0.7499, 0.5005], ["Mg", 0.4447, 0.518, 0.9125], ["Mg", 0.697, 0.9373, 0.1467], ["Mg", 0.9251, 0.3532, 0.875], ["O", 0.9909, 0.3691, 0.0482]]}, "structure_after_r2scan": {"lattice_angstrom": [[11.518, 0.026, 0.088], [0.026, 11.746, -0.075], [0.088, -0.075, 11.283]], "sites_fractional": [["Mg", 0.2505, 0.3919, 0.434], ["O", 0.3831, 0.1083, 0.375], ["Mg", 0.5079, 0.6945, 0.1033], ["O", 0.3714, 0.6535, 0.1953], ["Ga", 0.0249, 0.0715, 0.7967], ["Mg", 0.5901, 0.4263, 0.1358], ["Mg", 0.1653, 0.4733, 0.9209], ["Ga", 0.0099, 0.8116, 0.6926], ["Ga", 0.4556, 0.9882, 0.1232], ["O", 0.1453, 0.7982, 0.5945], ["O", 0.18, 0.0113, 0.4508], ["O", 0.8831, 0.0144, 0.8507], ["Mg", 0.3267, 0.936, 0.383], ["Ga", 0.6468, 0.8175, 0.3991], ["O", 0.0495, 0.9836, 0.6659], ["Ga", 0.3716, 0.2539, 0.6819], ["O", 0.2354, 0.8002, 0.0057], ["Mg", 0.6964, 0.5872, 0.9319], ["O", 0.3851, 0.1408, 0.104], ["Ga", 0.0227, 0.2646, 0.3769], ["O", 0.7487, 0.8133, 0.267], ["O", 0.9948, 0.2186, 0.7485], ["O", 0.5834, 0.056, 0.211], ["Ga", 0.8494, 0.8414, 0.9343], ["O", 0.6491, 0.5981, 0.663], ["O", 0.2606, 0.3176, 0.2538], ["Ga", 0.3875, 0.6554, 0.3793], ["O", 0.7245, 0.9414, 0.9799], ["O", 0.287, 0.5671, 0.8359], ["O", 0.181, 0.4706, 0.5843], ["O", 0.3675, 0.9017, 0.5618], ["Ga", 0.3033, 0.7708, 0.6195], ["Mg", 0.0084, 0.5212, 0.5299], ["O", 0.5696, 0.4542, 0.5189], ["O", 0.5431, 0.6897, 0.3898], ["O", 0.4718, 0.6871, 0.9295], ["Ga", 0.8827, 0.2564, 0.1159], ["Mg", 0.5164, 0.9549, 0.6134], ["O", 0.5125, 0.3033, 0.2747], ["O", 0.8014, 0.1139, 0.1249], ["O", 0.8465, 0.5097, 0.9133], ["O", 0.0205, 0.6405, 0.4128], ["Ga", 0.9399, 0.5209, 0.0425], ["O", 0.3945, 0.212, 0.8589], ["Mg", 0.7424, 0.6452, 0.2287], ["Mg", 0.0109, 0.0078, 0.4847], ["O", 0.024, 0.2295, 0.2132], ["O", 0.5103, 0.1209, 0.6762], ["Mg", 0.2752, 0.9417, 0.9147], ["O", 0.2796, 0.7698, 0.3805], ["Mg", 0.7199, 0.7471, 0.6954], ["O", 0.5496, 0.8531, 0.0985], ["Ga", 0.0527, 0.5938, 0.2605], ["O", 0.7231, 0.7431, 0.5152], ["Ga", 0.7762, 0.0933, 0.9612], ["Ga", 0.3767, 0.2089, 0.2489], ["Mg", 0.5868, 0.8508, 0.9177], ["O", 0.5868, 0.2874, 0.0402], ["O", 0.3382, 0.9273, 0.2099], ["O", 0.4284, 0.4156, 0.72], ["O", 0.9198, 0.8315, 0.0762], ["O", 0.6175, 0.2118, 0.4695], ["O", 0.9499, 0.3708, 0.5966], ["Ga", 0.2618, 0.1492, 0.4837], ["Ga", 0.6455, 0.1951, 0.6272], ["O", 0.0612, 0.5995, 0.9767], ["O", 0.6011, 0.4659, 0.8679], ["Ga", 0.3197, 0.7174, 0.8917], ["Mg", 0.6532, 0.2066, 0.1737], ["O", 0.9986, 0.4194, 0.3665], ["O", 0.4155, 0.4504, 0.0695], ["O", 0.1514, 0.2614, 0.4722], ["Mg", 0.0675, 0.7589, 0.024], ["Mg", 0.4191, 0.284, 0.0211], ["O", 0.9389, 0.1586, 0.4624], ["Ga", 0.6445, 0.5948, 0.4932], ["Ga", 0.23, 0.2128, 0.8814], ["Ga", 0.1315, 0.3343, 0.1468], ["O", 0.1588, 0.4972, 0.1788], ["O", 0.9923, 0.7862, 0.8539], ["O", 0.8301, 0.2486, 0.9492], ["O", 0.219, 0.3207, 0.0012], ["Mg", 0.8438, 0.4435, 0.3069], ["O", 0.6843, 0.3233, 0.7075], ["O", 0.2832, 0.1219, 0.6432], ["Ga", 0.5932, 0.4557, 0.6952], ["Mg", 0.2623, 0.7835, 0.1871], ["O", 0.9028, 0.5735, 0.1913], ["Ga", 0.5172, 0.3332, 0.4378], ["Mg", 0.1161, 0.7798, 0.4176], ["O", 0.7842, 0.1144, 0.6372], ["O", 0.7472, 0.5567, 0.3735], ["O", 0.3511, 0.5036, 0.3604], ["Mg", 0.2157, 0.9713, 0.6207], ["O", 0.5861, 0.9472, 0.4561], ["O", 0.7678, 0.3394, 0.2004], ["O", 0.3671, 0.635, 0.5823], ["O", 0.1612, 0.0718, 0.8867], ["O", 0.7366, 0.7397, 0.875], ["O", 0.0487, 0.4504, 0.8002], ["O", 0.9537, 0.6544, 0.6457], ["O", 0.9672, 0.8672, 0.4091], ["Ga", 0.0952, 0.3573, 0.6742], ["Ga", 0.7762, 0.98, 0.7207], ["Ga", 0.3231, 0.4993, 0.197], ["O", 0.0923, 0.7441, 0.2125], ["Mg", 0.5562, 0.0844, 0.3786], ["O", 0.2983, 0.8264, 0.7778], ["O", 0.6316, 0.9072, 0.7341], ["O", 0.6548, 0.1341, 0.8608], ["O", 0.2259, 0.3102, 0.7538], ["O", 0.3755, 0.2974, 0.5163], ["O", 0.6419, 0.5864, 0.1059], ["O", 0.8564, 0.858, 0.6566], ["Ga", 0.9018, 0.2225, 0.6085], ["Ga", 0.3115, 0.5155, 0.6706], ["O", 0.4453, 0.9753, 0.929], ["Mg", 0.9324, 0.8314, 0.2446], ["Ga", 0.5057, 0.0935, 0.8444], ["Mg", 0.6706, 0.3072, 0.891], ["Mg", 0.968, 0.6028, 0.8132], ["Mg", 0.8902, 0.7411, 0.5001], ["Mg", 0.4459, 0.5154, 0.9045], ["Mg", 0.694, 0.9339, 0.1519], ["Mg", 0.929, 0.3531, 0.8672], ["O", 0.9935, 0.3708, 0.0479]]}, "run_times": ["r²SCAN and HSE06 on the channel's crystal in our DFT code (8 atoms): 8 s on 16 vCPUs (Intel Xeon).", "melt, quench and vibrations of the glass with PET-MAD, 6 runs (126 atoms): 2,463 to 2,593 s each on 4 vCPUs (AMD EPYC).", "r²SCAN relaxation of the glass in our DFT code, 6 runs (126 atoms): 100 to 519 s each on 16 vCPUs (AMD EPYC).", "levels of the glass in our DFT code, once with HSE06 and twice with dielectric-dependent PBE0, 6 runs (126 atoms): 366 to 614 s each on 16 vCPUs (AMD EPYC, Intel Xeon).", "melt and quench of the insulator on the channel with PET-MAD, 10 runs (297 atoms): 862 to 1,915 s each on 16 vCPUs (AMD EPYC, Intel Xeon).", "r²SCAN relaxation of the stack in our DFT code, 10 runs (393 atoms): 190 to 373 s each on 16 vCPUs (AMD EPYC, Intel Xeon)."]}